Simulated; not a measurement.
{"formula": "NaBr·2H2O", "space_group": "P2_1/c", "property": "point defect", "of": {"defect": "interstitial H"}, "method": {"name": "r²SCAN+rVV10 supercell at one k-point, searched from several starting structures in PBEsol, corrected for its size, and set against HSE06's band edges", "program": "VASP 6.6.1, with our DFT code for the band edges and the permittivity, and pydefect 0.10.1 for the correction", "known_error": "Hydrogen's levels were 0.07 eV from measured ones on average in eight semiconductors, though in wide gaps it came out deep where a shallow state is also seen; formation energies were 0.5 eV off for Schottky and Frenkel pairs, nearly all in halides, and a like calculation of neutral oxygen vacancies was 0.8 eV off."}, "notes": ["Charges from +1 to −1 were calculated, in a supercell of 96 atoms whose images lie 10.3 Å apart. There, at one mean-value k-point, away from Γ, VASP relaxed 13 defect structures with PBEsol, and then, with r²SCAN+rVV10, the best at each charge that the defect held. A relaxation stops, often at its first step in the second functional, once it is predicted to gain under 4 meV more in the first or 8 meV in the second, and that gain is counted. One that runs out of steps may have up to 50 meV left. The size correction (after Kumagai and Oba) uses a static permittivity of 4.0 to 5.4 by axis.", "Only its likeliest places were calculated, so a lower one may have been missed. Only the nearest neighbours are listed, so longer bonds may be left out. HSE06 often makes so wide a gap too narrow, by a few tenths of an eV or, in the widest, by over 2 eV, so levels may lie further from one edge or both than is given, and one just inside the true gap may be missed. The edges' error also passes into the formation energies of charged states, and of those with a shallow or localised carrier.", "The remaining notes are on the crystal's structure and ground state.", "The gap in r²SCAN+rVV10 is typically 20 to 30% too narrow, by our tests."], "structure": {"cell": {"a": 6.553, "b": 10.271, "c": 6.637, "beta": 115.31}, "sites": [["Na", "4e", 0.0099, 0.1674, 0.4533], ["O", "4e", 0.2073, 0.6851, 0.8303], ["O", "4e", 0.2211, 0.0115, 0.7234], ["H", "4e", 0.2183, 0.5969, 0.7807], ["H", "4e", 0.2434, 0.0405, 0.8714], ["H", "4e", 0.3609, 0.7036, 0.9373], ["H", "4e", 0.3707, 0.5135, 0.2392], ["Br", "4e", 0.2948, 0.1195, 0.2182]], "relaxed_in": "r²SCAN+rVV10", "starting_structure": "a calculated one from the Materials Project"}, "values": {"host_band_gap_eV": 5.74, "stable_charges": [1, -1], "transition_levels": [{"charges": "+1/-1", "above_valence_band_eV": 3.41, "below_conduction_band_eV": 2.33}], "formation_energy_with_fermi_level_at_valence_band_top_eV": {"+1": -1.07, "-1": 5.74}, "formation_energy_with_fermi_level_in_mid_gap_eV": 1.8, "growth_for_these_energies": {"favours_the_defect": "most", "chemical_potentials_from_elements_at_0_K_eV": {"H": -0.71}, "in_equilibrium_with": ["H₂ gas at 1000 K and 1 bar"]}, "opposite_growth": {"chemical_potentials_from_elements_at_0_K_eV": {"H": -0.99}, "in_equilibrium_with": ["Br₂ gas at 1000 K and 1 bar", "solid NaBr from the Materials Project", "solid H₂O from the Materials Project", "solid Na₂(OH)₂·7H₂O from the Materials Project"], "adds_to_formation_energy_eV": 0.28}}, "ground_state": {"method": "r²SCAN+rVV10", "program": "our DFT code", "energy_above_hull_meV_per_atom": 0, "magnetic_order": "none"}, "notes_on_the_results": {"notes": ["Aligned by the mean electrostatic potential, HSE06's valence-band top lies 0.46 eV below r²SCAN+rVV10's, and its conduction-band bottom 0.32 eV above r²SCAN+rVV10's, whose gap is 4.96 eV with the supercell's settings. Unless it is said below, a deep level stays put while those edges move, so its depth changes by that edge's shift.", "The level (+1/−1) takes more than one electron at once (negative U), and there the charge 0 lies 1.41 eV higher.", "At a charge of +1, it has 2 O at 1.21 Å, and one O atom has moved 1.2 Å towards it. At a charge of −1, it has 1 H at 0.76 Å, and 2 H atoms have moved 1.1 to 1.2 Å towards it.", "With the Fermi level at the valence-band top, the formation energy is 3.75 eV at a charge of 0. By these runs that charge is never stable.", "Br₂, H₂ and O₂ are taken as no richer than at 1000 K and 1 bar, and all else is at 0 K. Steam and hydrogen's other gaseous compounds are counted only as solids at 0 K, so in a crystal that hydrogen reduces easily the true formation energy is higher. With the Fermi level less than 1.07 eV above the valence-band top its energy is below zero, so it would form until it had pushed the Fermi level back."]}, "run_times": {"this_property": ["Our DFT code, r²SCAN single point (32 atoms, 24 k-points): 12 s on 4 vCPUs (AMD EPYC).", "Our DFT code, r²SCAN single point (32 atoms, 96 k-points): 10 s on 16 vCPUs (AMD EPYC).", "Our DFT code, r²SCAN single point with band energies, 3 runs (32 atoms, 24 k-points): from 6 s (bands at 20 k-points) to 9 s (bands at 86 k-points) on 16 vCPUs (AMD EPYC), summing to 23 s.", "Our DFT code, HSE06 single point with band energies (32 atoms, 20 k-points, bands at 2 k-points): 92 s on 16 vCPUs (Intel Xeon).", "Our DFT code, r²SCAN single point with band energies (32 atoms, 48 k-points, bands at 4 k-points): 5 s on 16 vCPUs (AMD EPYC).", "Our DFT code, r²SCAN DFPT Γ-point phonons, permittivity and Born charges with their ground state (32 atoms, 24 k-points, further k-points of its own for the field's response): 45 s on 16 vCPUs (Intel Xeon).", "pydefect, finite-size charge corrections, 13 runs: 2 s each on 4 vCPUs (Intel Xeon), summing to 26 s.", "Its runs, timed or not, include those on the perfect crystal, and any on an element, but not those behind its hull of competing phases."]}}